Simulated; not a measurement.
{"formula": "MgAgAl3", "space_group": "P-1", "property": "orbital make-up of the electronic states", "method": {"name": "r²SCAN, with Löwdin's projections of the states", "program": "our DFT code", "known_error": "In our tests on 61 crystals, our DFT code and VASP agreed within 0.05 eV on a centre and 1 point on a share nine times in ten, but another choice of orbitals often changes a share by 10 to 60% of itself, and typically moves a centre by 0.1 eV, or by 0.3 for an early metal's d and 0.7 for a metal's p."}, "notes": ["Our DFT code projects the states on free atoms' orbitals, made orthogonal by Löwdin's method, and our own script averages over energy, so counts and shares are approximate.", "A shell's centre is the mean energy of the middle 80% of its filled states, over all its element's atoms, and its marks are the means around their 10% and 90% points. Its count includes its share of the bonds, so a formally empty shell has one too.", "Energies are from the Fermi level, and states are counted down to −12 eV, or −17 for Al 3p. A shell may have gaps between its marks, so its centre is a mean and needn't be a level. Weight in a distant band can pull a mark far out, and the centre too.", "Densities of states are of both spins, and are converged to about 5%, except beside narrow peaks and in dips. Those at the Fermi level are averaged over about 0.1 eV, so beside a steep edge they take in its tail.", "The remaining notes are on the crystal's structure and ground state.", "The crystal's structure is within 0.1 Å of space group C2/m."], "caution": "Some of these results are doubtful; see the notes after them.", "values": {"filled_shells": {"Ag 4d": {"electrons_per_atom": 9.7, "centre_eV": -6.25, "lower_mark_eV": -7.4, "upper_mark_eV": -4.8}, "Al 3p": {"electrons_per_atom": 2.4, "centre_eV": -3.9, "lower_mark_eV": -7.9, "upper_mark_eV": -0.8}}, "states_at_the_fermi_level_per_eV_per_atom": 0.32, "mean_states_per_eV_per_atom_in_ranges_from_the_fermi_level": {"−1.5 to 0 eV": 0.31, "−0.3 to 0 eV": 0.32, "0 to 0.3 eV": 0.35, "0 to 1.5 eV": 0.38}, "shares_at_the_fermi_level_percent": {"Al 3p": 54, "Ag 4d": 3, "the rest": 43}, "states_at_the_fermi_level_per_eV_per_atom_of_its_element": {"Ag 4d": 0.055, "Al 3p": 0.29}}, "structure": {"cell": {"a": 5.425, "b": 5.336, "c": 6.94, "alpha": 75.75, "beta": 66.99, "gamma": 89.79}, "sites": [["Mg", "2i", 0.4279, 0.2139, 0.1451], ["Ag", "1a", 0, 0, 0], ["Ag", "1c", 0, 0.5, 0], ["Al", "2i", 0.1059, 0.6629, 0.3064], ["Al", "2i", 0.1986, 0.8829, 0.6001], ["Al", "2i", 0.4107, 0.3357, 0.6931]], "relaxed_in": "r²SCAN", "starting_structure": "a calculated one from the Alexandria database"}, "ground_state": {"method": "r²SCAN", "program": "our DFT code", "energy_above_hull_meV_per_atom": 109, "magnetic_order": "none"}, "notes_on_the_results": {"notes": ["Within 1.5 eV of the Fermi level the density of states, per eV and atom and averaged over about 0.1 eV, is highest (0.42) at +0.85 eV. Within 1.5 eV of the Fermi level it is lowest (0.27) at −0.70 eV.", "The rest of the states lies in shells that aren't named, such as most elements' outer s, or in no orbital, as between the atoms. At the Fermi level it is so large that the named shells are a poor description. Most metals' empty p shells aren't projected on, so their neighbours' counts and shares take in part of that weight.", "The remaining notes are on the crystal's structure and ground state.", "The crystal's relaxation moved far from the starting structure.", "Another structure of this formula, one built by analogy with a form of SrAgAl₃, in space group I4mm, lies 24 meV per atom below the crystal."]}, "run_times": {"this_property": ["Our DFT code, r²SCAN single point with density of states (10 atoms, 294 k-points, 1,859-point k-mesh for the density of states): 21 s on 16 vCPUs (AMD EPYC)."]}}